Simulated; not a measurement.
{"formula": "Bi2Fe3AlO9", "space_group": "Pbam", "property": "random alloy", "of": {"alloy": "Bi2(Fe1-xAlx)4O9", "x": 0.25}, "method": {"name": "r²SCAN+U (U = 2.5 eV on Fe) on a special quasirandom cell of 60 atoms, at 0 K and without the entropy of mixing; the gap is HSE06's without spin–orbit coupling, from that cell's highest filled level to its lowest empty one", "program": "The DFT code, and icet 4.0 for the arrangement", "known_error": "In our tests on 44 magnetic insulators of 3d metals, HSE06 missed the measured gap, mostly an edge of absorption, by 0.7 eV on average, and was usually too wide."}, "notes": ["The gap is that of one small arrangement, whose outermost levels may lie on a few atoms, so it can differ in a larger cell.", "r²SCAN+U can choose the wrong magnetic order for an end member, or give one to a crystal that really has none.", "Spin–orbit coupling is left out, which may narrow the gap.", "The cell holds only 4 Al atoms, so it is a rough stand-in for a random alloy.", "The distances are means over each shared site's 4 or 6 nearest atoms.", "Al is spread evenly over 2 kinds of site, though real atoms may prefer one.", "The formation energy is relative to rhombohedral Bi, fcc Al, Fe's fitted energy and O₂'s fitted energy."], "structure": {"cell": {"a": 7.963, "b": 8.37, "c": 5.956}, "sites": [["Bi", "4g", 0.1771, 0.3274, 0], [{"Fe": 0.75, "Al": 0.25}, "4e", 0, 0, 0.2595], [{"Fe": 0.75, "Al": 0.25}, "4h", 0.148, 0.6635, 0.5], ["O", "2d", 0, 0.5, 0.5], ["O", "4g", 0.1479, 0.0693, 0], ["O", "4h", 0.1343, 0.092, 0.5], ["O", "8i", 0.1304, 0.794, 0.2439]], "relaxed_in": "r²SCAN+U", "starting_structure": "one between the relaxed Bi2Fe4O9 and Bi2Al4O9, both begun in the structure of Bi2Fe4O9, which is a measured one from the Crystallography Open Database"}, "values": {"band_gap_eV": 3.58, "mixing_energy_meV_per_atom": 8.6, "interaction_parameter_eV_per_shared_site": 0.173, "formation_energy_eV_per_atom": -1.873, "net_spin_moment_μB_per_atom": 0.0, "mean_sizes_of_spin_moments_in_atomic_spheres_μB": {"Fe": 3.83, "O": 0.08}, "density_g_per_cm3": 6.33, "volume_Å3_per_atom": 13.23, "volume_above_vegards_law_percent": 0.0, "mean_nearest_neighbour_distances_Å": {"Fe–O": 1.96, "Al–O": 1.86}}, "ground_state": {"method": "r²SCAN+U", "program": "dft", "energy_above_hull_meV_per_atom": 9}, "notes_on_the_results": {"notes": ["The cell's spins were started in the antiferromagnetic order that was found for Bi2Fe4O9. No other start was tried, so a lower state may exist, and a real alloy's spins may be disordered. The mixing energy is taken from each end member's own lowest state, which for Bi2Al4O9 has no moments.", "The structure is the supercell's average, in Bi2Fe4O9's symmetry, and the atoms lie up to 0.17 Å from its sites. A learned potential took the relaxation's first steps, and DFT finished it."]}, "run_times": {"this_property": ["The learned potential PET-OMat, first guess at the structure, which DFT may not use (30 atoms): 10 s on 4 vCPUs (AMD EPYC).", "r²SCAN+U single point, 11 runs (30 atoms): from 11 s (24 k-points, light settings) to 37 s (24 k-points, spin-polarised) on 4 vCPUs (AMD EPYC), summing to 4.1 min.", "r²SCAN+U single point, 43 runs (spin-polarised): from 5 s (30 atoms, 36 k-points, light settings) to 72 s (60 atoms, 54 k-points) on 16 vCPUs, summing to 9.6 min.", "r²SCAN+U relaxation, 5 runs (spin-polarised): from 14 s (30 atoms, 16 k-points, 6 steps) to 1.8 min (60 atoms, 16 k-points, 7 steps) on 16 vCPUs, summing to 4.0 min.", "r²SCAN+U single point with band energies, 2 runs (60 atoms, 54 k-points, spin-polarised): 1.7 min (bands at 26 k-points) and 5.0 min (bands at 40 k-points) on 16 vCPUs.", "r²SCAN+U single point with band energies (60 atoms, 8 k-points, bands at 10 k-points, spin-polarised): 4 s on one H100 GPU.", "r²SCAN+U+SOC single point with band energies (60 atoms, 8 k-points, bands at 10 k-points): 12 min on 32 vCPUs (AMD EPYC).", "The learned potential PET-MAD, first guess at the structure, which DFT may not use (30 atoms): 8 s on 4 vCPUs (AMD EPYC).", "r²SCAN single point (30 atoms, 24 k-points, spin-polarised): 23 s on 4 vCPUs (AMD EPYC).", "r²SCAN single point (30 atoms, 120 k-points): 10 s on 16 vCPUs (AMD EPYC).", "r²SCAN relaxation (30 atoms, 24 k-points, 5 steps): 11 s on 16 vCPUs (AMD EPYC).", "r²SCAN single point with band energies, 3 runs (30 atoms, 120 k-points): from 12 s (bands at 13 k-points) to 17 s (bands at 55 k-points) on 16 vCPUs (AMD EPYC), summing to 42 s.", "The learned potential PET-OMat, relaxations of the shaken end members, with the choice of their supercell (60 atoms): 77 s on 4 vCPUs (AMD EPYC).", "icet and the learned potential PET-OMat, search for a special quasirandom structure, and its relaxation to start DFT from (60 atoms): 96 s on 4 vCPUs (AMD EPYC).", "r²SCAN+U relaxation (60 atoms, 18 k-points, spin-polarised, 6 steps): 2.2 min on 16 vCPUs (AMD EPYC).", "r²SCAN+U single point (60 atoms, 60 k-points, spin-polarised): 2.7 min on 16 vCPUs (AMD EPYC).", "r²SCAN+U single point with band energies, 2 runs (60 atoms, 60 k-points, spin-polarised): 4.3 min (bands at 42 k-points) and 5.2 min (bands at 69 k-points) on 16 vCPUs (AMD EPYC).", "HSE06 single point with band energies (60 atoms, 8 k-points, bands at 2 k-points, spin-polarised): 2.7 min on 32 vCPUs (AMD EPYC).", "Together these used 18 vCPU-hours and 4 s of an H100.", "Of these, the runs added for a random alloy's supercell (methods run: a learned potential, r²SCAN+U, r²SCAN, HSE06) used 12 vCPU-hours.", "A calculation may also rest on runs that weren't added for it.", "Its runs, timed or not, include those on its pure end members."]}}